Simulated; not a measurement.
{"material": "amorphous SiO₂/largely crystalline HfO₂ with an oxide layer of 50% Li and 50% P", "family": "dipole layers between amorphous silica and largely crystalline hafnia", "design": {"dopant": "Li", "codopant": "P", "share": 50}, "added_cations_1e14_per_cm2": {"Li": 3.63, "P": 3.63}, "method": "Learned potentials made this structure. NEP89 quenched the two films, and PET-MAD relaxed them, and then, with every mass set to 25 u, melted the middle of the stack at 5000 K, held it at 3200 K for 4.5 ps, cooled it to 1400 K in 9 ps and then to 100 K, and relaxed it. r²SCAN at 500 eV (PAW, Γ point, dipole correction) then relaxed it for up to 12 steps, towards 0.12 eV/Å. Atoms tagged 0 stayed where the potentials put them, and those tagged 2 moved as one body. The undoped stacks' and crystalline oxides' values were calculated beforehand in the DFT code, with the same PAW files. A threshold shift is the vacuum step of a blank, which is the same stack with a layer of HfO₂, less this stack's. In trials with P alone, no chain of bonds joined the silica to the hafnia in 3 of 16 cells. The shift of such a cell is that of two separate faces with the oxide between them, and not of a bonded gate stack.", "check_against_measurements": "This method missed its check: for six elements, differences between mean shifts were 0.32 V off, where 0.25 was allowed and predicting no change gives 0.44. That supports a large change's direction, and not its size. The other quantities are unchecked. No measured shift was compared for Li. No measured shift was compared for P.", "limits": "There is no silicon channel, gate metal or fixed charge, and the layer was put at the interface by hand. The potentials have no explicit long-range electrostatics. PET-MAD's energies favour large dipoles more than r²SCAN's do, so it probably exaggerates differences between layers. The slab's free faces can set its gap. The melt's height is fixed by an assumed volume for each oxide, which the added thickness mostly repeats.", "note": "This is one small glass. Its step scatters from glass to glass by 0.6 to 1.2 V, depending on the layer, so only the mean of many is a prediction. A state's shares are as the DFT code divides it among the atoms, and another division would give other shares.", "zero_of_the_shifts": "The blank only adds HfO₂ to HfO₂, which should shift nothing, yet its vacuum step lies 0.26 ± 0.05 V from that of the stack with no layer, for an unknown cause. So the zero of these shifts is unsure by about that much, and those from the blank were mostly more negative than the measured ones.", "threshold_shift_of_all_cells_V": {"mean": -0.717, "standard_error": 0.1, "cells": 127, "mean_from_the_stack_with_no_layer": -0.445}, "r2SCAN": {"vacuum_step_hafnia_less_silica_eV": 1.715, "slab_gap_eV": 2.525, "highest_filled_state_shares": {"Si": 0.0, "O": 0.95, "Hf": 0.05, "Li": 0.0, "P": 0.0}, "lowest_empty_state_shares": {"Si": 0.31, "O": 0.67, "Hf": 0.0, "Li": 0.02, "P": 0.0}, "threshold_shift_V": -3.547, "largest_force_left_eV_per_angstrom": 0.078, "dopants": {"Li": {"effective_coordination_number": 3.29, "oxygen_bond_angstrom": 1.983, "share_of_its_oxygens_on_Si": 0.47, "share_of_its_oxygens_on_Hf": 0.4}, "P": {"effective_coordination_number": 3.92, "oxygen_bond_angstrom": 1.539, "share_of_its_oxygens_on_Si": 0.06, "share_of_its_oxygens_on_Hf": 0.81}}, "Si_O_Si_bridges": 45, "oxygens_on_one_Si": 6, "O_O_bonds": 0}, "structure_from_the_learned_potentials": {"cell_angstrom": [10.5, 10.5, 29.0], "elements": "Si O O O O Si O Si O O O O O O O O Si O O O O Si Si O Si Si Si Si O O O O O O O O O Si O O O Si Si O O O Si O Si Si Si Si O O Si O O O O O O O Si Si O O Si Si O Si O O Hf O O O Hf O O Hf O Hf Hf Hf O O O Hf Hf Hf O O O O O O O O O O O Hf O Hf Hf O O O Hf Hf O Hf O Hf O O O O O Hf Hf O O O O O Hf O O O O Hf Hf O Hf O O O O O O O Hf Hf O Li O O Li P O Li O O P Li O O O O O P P O", "tags": "11111001100110100000000001110111011111111100100110011011011010110000000121211111112121121212121212212222112111111121222221222111221221112222122211111111111111111111", "positions_angstrom": [[1.493, 9.479, 11.391], [6.172, 3.475, 11.175], [7.853, 10.089, 12.382], [1.837, 8.018, 10.804], [4.008, 0.282, 10.189], [8.188, 0.898, 6.819], [1.486, 5.811, 5.17], [3.572, 0.864, 11.636], [2.712, 5.923, 12.144], [5.612, 6.841, 7.166], [10.018, 4.666, 8.429], [8.424, 3.347, 9.89], [9.929, 5.728, 13.713], [2.063, 1.444, 7.79], [8.928, 9.042, 10.179], [3.98, 1.221, 5.841], [5.26, 0.381, 6.412], [0.76, 6.857, 7.485], [5.217, 0.581, 8.012], [10.128, 4.132, 5.923], [8.543, 2.496, 7.145], [6.962, 6.324, 7.965], [1.515, 7.2, 6.079], [6.756, 0.891, 6.007], [4.861, 9.972, 9.12], [1.639, 6.421, 11.086], [9.66, 2.459, 10.466], [8.358, 1.061, 13.02], [9.312, 0.175, 5.844], [2.72, 2.238, 11.653], [8.165, 5.177, 11.684], [1.275, 3.877, 13.478], [3.102, 7.544, 6.293], [0.039, 9.467, 12.086], [4.976, 1.205, 12.377], [2.715, 10.105, 12.248], [6.253, 9.413, 9.782], [0.052, 4.424, 14.417], [1.405, 10.34, 10.006], [10.271, 1.632, 9.188], [6.751, 5.451, 9.375], [5.777, 2.681, 12.569], [1.259, 4.335, 5.883], [4.125, 8.691, 8.427], [1.796, 5.727, 9.625], [7.865, 5.227, 7.099], [2.407, 1.551, 6.159], [8.612, 7.623, 12.416], [9.28, 6.161, 12.316], [0.943, 5.465, 8.306], [9.067, 4.085, 7.178], [7.705, 9.17, 9.112], [7.103, 2.058, 13.258], [0.387, 9.993, 7.709], [8.982, 9.062, 11.842], [9.1, 0.698, 14.345], [1.448, 0.438, 5.464], [9.095, 1.544, 11.65], [4.852, 3.671, 13.393], [7.754, 7.709, 8.398], [0.402, 3.18, 11.208], [8.077, 10.421, 8.164], [7.341, 4.404, 10.522], [1.322, 2.602, 12.458], [0.643, 8.482, 5.526], [5.111, 9.277, 6.087], [0.287, 9.986, 6.086], [4.492, 8.036, 6.971], [2.027, 2.975, 5.426], [0.948, 0.635, 8.71], [1.867, 4.512, 7.386], [0.996, 1.335, 13.353], [8.384, 9.768, 22.292], [5.844, 9.741, 19.518], [4.503, 9.761, 23.778], [3.366, 0.773, 18.054], [4.584, 0.792, 19.727], [2.423, 4.821, 17.752], [8.381, 8.125, 18.255], [4.05, 5.503, 13.576], [3.444, 8.225, 18.062], [2.071, 6.705, 18.594], [0.549, 1.006, 23.389], [0.516, 0.264, 15.047], [7.268, 1.019, 22.009], [0.146, 1.663, 16.41], [6.133, 0.397, 16.824], [5.8, 1.014, 23.402], [7.57, 6.566, 17.411], [3.141, 6.252, 22.298], [3.363, 9.735, 20.228], [1.694, 9.754, 23.816], [5.999, 6.874, 18.571], [4.503, 6.255, 23.78], [3.299, 6.519, 20.117], [1.695, 6.251, 23.816], [9.303, 3.539, 14.845], [6.948, 6.267, 23.83], [1.698, 2.752, 23.816], [0.067, 3.105, 18.598], [4.553, 4.511, 21.814], [0.551, 8.004, 23.393], [4.549, 1.009, 21.817], [0.55, 4.504, 23.392], [9.208, 2.958, 16.746], [0.996, 8.414, 19.135], [4.506, 2.763, 23.771], [9.396, 7.116, 16.176], [1.996, 9.674, 17.791], [9.672, 7.902, 19.713], [3.199, 4.94, 15.304], [9.598, 1.096, 19.649], [8.574, 4.762, 17.8], [9.469, 4.578, 19.659], [9.796, 1.018, 21.805], [3.15, 2.51, 20.038], [9.8, 8.012, 21.809], [4.553, 8.003, 21.82], [9.753, 9.767, 23.763], [5.8, 4.514, 23.404], [8.386, 6.267, 22.298], [0.358, 6.001, 19.393], [7.271, 8.015, 22.012], [6.949, 2.765, 23.824], [6.946, 9.765, 23.821], [8.859, 9.815, 20.15], [2.025, 2.324, 18.451], [2.304, 10.3, 15.906], [2.022, 1.004, 22.001], [9.754, 6.262, 23.771], [8.617, 2.77, 20.229], [8.384, 2.768, 22.293], [3.139, 9.755, 22.299], [1.359, 7.461, 16.659], [4.754, 8.028, 19.63], [5.892, 6.345, 13.295], [9.798, 4.516, 21.808], [2.026, 8.002, 22.008], [7.271, 4.521, 22.014], [2.022, 4.503, 22.003], [0.942, 0.67, 18.971], [9.756, 2.764, 23.765], [5.802, 8.011, 23.407], [3.139, 2.755, 22.294], [8.289, 1.188, 17.996], [0.119, 8.375, 8.928], [8.458, 6.257, 20.198], [5.986, 2.027, 18.729], [6.041, 10.061, 13.059], [5.776, 7.363, 14.51], [7.167, 2.721, 16.549], [7.345, 9.649, 18.409], [0.269, 8.636, 14.635], [2.585, 2.817, 16.472], [2.306, 4.298, 16.311], [4.193, 0.398, 16.298], [0.044, 6.275, 11.308], [4.257, 7.166, 14.778], [6.142, 8.771, 14.224], [10.458, 9.452, 16.854], [6.6, 6.758, 15.675], [6.778, 1.574, 17.497], [0.056, 8.075, 16.054], [0.809, 4.618, 15.893]]}, "structure_after_r2SCAN": {"cell_angstrom": [10.5, 10.5, 29.0], "elements": "Si O O O O Si O Si O O O O O O O O Si O O O O Si Si O Si Si Si Si O O O O O O O O O Si O O O Si Si O O O Si O Si Si Si Si O O Si O O O O O O O Si Si O O Si Si O Si O O Hf O O O Hf O O Hf O Hf Hf Hf O O O Hf Hf Hf O O O O O O O O O O O Hf O Hf Hf O O O Hf Hf O Hf O Hf O O O O O Hf Hf O O O O O Hf O O O O Hf Hf O Hf O O O O O O O Hf Hf O Li O O Li P O Li O O P Li O O O O O P P O", "tags": "11111001100110100000000001110111011111111100100110011011011010110000000121211111112121121212121212212222112111111121222221222111221221112222122211111111111111111111", "positions_angstrom": [[1.415, 9.476, 11.428], [6.075, 3.48, 11.061], [7.782, 10.103, 12.42], [1.692, 8.019, 10.774], [3.948, 0.259, 10.156], [8.188, 0.898, 6.819], [1.486, 5.811, 5.17], [3.494, 0.846, 11.605], [2.531, 5.915, 12.162], [5.612, 6.841, 7.166], [10.018, 4.666, 8.429], [8.394, 3.373, 9.854], [9.94, 5.771, 13.609], [2.063, 1.444, 7.79], [8.899, 9.07, 10.208], [3.98, 1.221, 5.841], [5.26, 0.381, 6.412], [0.76, 6.857, 7.485], [5.217, 0.581, 8.012], [10.128, 4.132, 5.923], [8.543, 2.496, 7.145], [6.962, 6.324, 7.965], [1.515, 7.2, 6.079], [6.756, 0.891, 6.007], [4.861, 9.972, 9.12], [1.514, 6.415, 11.07], [9.619, 2.472, 10.444], [8.269, 1.12, 12.945], [9.312, 0.175, 5.844], [2.586, 2.182, 11.612], [8.062, 5.16, 11.687], [1.26, 3.867, 13.527], [3.102, 7.544, 6.293], [-0.03, 9.472, 12.123], [4.897, 1.236, 12.305], [2.672, 10.078, 12.236], [6.249, 9.42, 9.768], [0.042, 4.529, 14.439], [1.33, 10.316, 10.013], [10.304, 1.687, 9.167], [6.717, 5.457, 9.348], [5.664, 2.726, 12.471], [1.259, 4.335, 5.883], [4.125, 8.691, 8.427], [1.787, 5.722, 9.623], [7.865, 5.227, 7.099], [2.407, 1.551, 6.159], [8.516, 7.616, 12.376], [9.194, 6.163, 12.258], [0.943, 5.465, 8.306], [9.067, 4.085, 7.178], [7.706, 9.169, 9.121], [7.014, 2.132, 13.131], [0.387, 9.993, 7.709], [8.908, 9.077, 11.884], [8.959, 0.888, 14.315], [1.448, 0.438, 5.464], [8.994, 1.482, 11.527], [4.688, 3.682, 13.262], [7.754, 7.709, 8.398], [0.289, 3.192, 11.29], [8.077, 10.421, 8.164], [7.284, 4.402, 10.492], [1.245, 2.582, 12.512], [0.643, 8.482, 5.526], [5.111, 9.277, 6.087], [0.287, 9.986, 6.086], [4.492, 8.036, 6.971], [2.027, 2.975, 5.426], [0.948, 0.635, 8.71], [1.867, 4.512, 7.386], [0.909, 1.324, 13.403], [7.951, 9.95, 22.324], [5.436, 9.925, 19.597], [4.07, 9.943, 23.811], [2.996, 0.984, 18.11], [4.199, 0.993, 19.773], [2.224, 4.938, 17.819], [8.048, 8.283, 18.272], [3.828, 5.47, 13.633], [3.059, 8.349, 18.112], [1.679, 6.825, 18.64], [0.116, 1.189, 23.422], [0.287, 0.36, 15.187], [6.836, 1.201, 22.041], [-0.159, 1.772, 16.527], [5.769, 0.522, 16.755], [5.368, 1.196, 23.435], [7.186, 6.745, 17.46], [2.708, 6.434, 22.33], [2.918, 9.941, 20.196], [1.261, 9.936, 23.849], [5.637, 7.08, 18.639], [4.07, 6.438, 23.812], [2.904, 6.684, 20.16], [1.263, 6.434, 23.849], [9.279, 3.725, 14.956], [6.516, 6.45, 23.863], [1.266, 2.935, 23.848], [-0.336, 3.307, 18.594], [4.12, 4.694, 21.847], [0.119, 8.187, 23.426], [4.117, 1.191, 21.85], [0.118, 4.687, 23.425], [8.883, 3.085, 16.808], [0.633, 8.547, 19.217], [4.074, 2.946, 23.804], [8.99, 7.285, 16.151], [1.669, 9.848, 17.997], [9.294, 8.053, 19.764], [3.375, 4.927, 15.512], [9.197, 1.254, 19.711], [8.168, 4.917, 17.808], [9.035, 4.75, 19.691], [9.363, 1.201, 21.838], [2.732, 2.7, 20.075], [9.368, 8.195, 21.842], [4.121, 8.186, 21.852], [9.321, 9.95, 23.796], [5.367, 4.696, 23.437], [7.954, 6.45, 22.33], [-0.037, 6.138, 19.425], [6.839, 8.198, 22.045], [6.516, 2.948, 23.857], [6.513, 9.948, 23.854], [8.442, 9.976, 20.171], [1.633, 2.508, 18.485], [2.017, 10.391, 16.049], [1.59, 1.186, 22.034], [9.322, 6.445, 23.803], [8.207, 2.936, 20.245], [7.952, 2.951, 22.326], [2.706, 9.937, 22.332], [0.936, 7.514, 16.733], [4.356, 8.194, 19.684], [5.686, 6.256, 13.403], [9.365, 4.698, 21.841], [1.594, 8.185, 22.04], [6.838, 4.703, 22.046], [1.59, 4.686, 22.035], [0.556, 0.871, 19.081], [9.324, 2.946, 23.798], [5.369, 8.194, 23.439], [2.706, 2.938, 22.327], [7.899, 1.299, 18.026], [0.224, 8.448, 9.15], [8.05, 6.434, 20.216], [5.585, 2.158, 18.648], [5.982, 10.296, 13.256], [5.463, 7.428, 14.456], [6.868, 2.802, 16.493], [7.033, 9.783, 18.65], [-0.041, 8.78, 14.706], [2.273, 2.929, 16.491], [2.242, 4.434, 16.371], [3.82, 0.541, 16.399], [-0.101, 6.267, 11.162], [3.914, 7.302, 14.558], [5.906, 8.766, 14.008], [10.128, 9.578, 16.924], [6.135, 6.969, 15.763], [6.42, 1.678, 17.456], [-0.307, 8.202, 16.116], [0.892, 4.97, 15.765]]}, "run_times": ["melt and quench of 2 cells with the learned potential PET-MAD, 64 runs (164 atoms): 2,331 to 5,961 s each on 4 vCPUs (AMD EPYC, Intel Xeon).", "r²SCAN relaxation, 128 runs (164 atoms): 110 to 1,378 s each on 16 vCPUs (AMD EPYC, Intel Xeon).", "HSE06 single point, 4 runs (164 atoms): 411 to 694 s each on 16 vCPUs (AMD EPYC, Intel Xeon)."]}